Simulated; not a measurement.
{"formula": "Ca4GaSn3", "space_group": "Pmm2", "property": "Bader charges", "method": {"name": "r²SCAN, with Bader's analysis of the density", "program": "our DFT code", "known_error": "In our tests on over 100 crystals, our DFT code's and VASP's mean charges of an element differed by 0.01 e in the median, and by about 0.3 e at most, in perchlorates, where our DFT code's match a calculation with all the electrons."}, "notes": ["Sites are numbered by element in the order of the structure's list, and are given only where an element's atoms differ by 0.05 e or more.", "A Bader charge is not an oxidation state: in a salt it's usually smaller, and in an alloy it also counts how the atoms share the space.", "Our own script averages the atoms' charges, and gives any maximum of the density on a bond between two like atoms of a non-metal or metalloid to those atoms.", "Electrons between the atoms, as in an electride, count as an atom's unless the density has a maximum there.", "The values leave out spin–orbit coupling."], "structure": {"cell": {"a": 4.37, "b": 4.721, "c": 11.389}, "sites": [["Ca", "1a", 0, 0, 0], ["Ca", "1b", 0, 0.5, 0.4868], ["Ca", "1c", 0.5, 0, 0.7186], ["Ca", "1d", 0.5, 0.5, 0.2243], ["Ga", "1a", 0, 0, 0.2773], ["Sn", "1b", 0, 0.5, 0.7738], ["Sn", "1c", 0.5, 0, 0.4304], ["Sn", "1d", 0.5, 0.5, 0.9404]], "relaxed_in": "r²SCAN", "starting_structure": "a calculated one from the Materials Project"}, "values": {"mean_charges_e": {"Ca": 1.36, "Ga": -1.25, "Sn": -1.4}, "charges_of_unlike_sites_e": {"Sn1": -1.31, "Sn2": -1.56, "Sn3": -1.33}, "mean_basin_volumes_Å3": {"Ca": 16.1, "Ga": 38.1, "Sn": 44.1}}, "ground_state": {"method": "r²SCAN", "program": "our DFT code", "energy_above_hull_meV_per_atom": 7, "magnetic_order": "none"}, "run_times": {"this_property": ["Our DFT code, r²SCAN single point with Bader charges (8 atoms, 384 k-points): 40 s on 4 vCPUs (AMD EPYC)."]}}